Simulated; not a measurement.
{"formula": "PaRhIn5", "space_group": "P4/mmm", "property": "relaxed structure and formation energy", "method": {"name": "r²SCAN", "program": "dft", "known_error": "On compounds of Pa to Cm in our tests, with or without rVV10, it missed over 50 measured formation enthalpies by 0.07 to 0.08 eV per atom and 147 volumes by 2.2% on average. Its competing phases and elements may have used any of our builds. Put on one zero, their energies agreed within 0.13 meV per atom in nine of ten, but about one magnetic run in fifty ended in another state."}, "notes": ["A learned potential took the relaxation's first steps, and DFT finished it. No distortion of lower symmetry was looked for, except any that an order of spins or orbitals brings, so the crystal may be unstable against one.", "The values with spin–orbit coupling rest on a further run, with no atom moved and the spins started along c. All the others leave it out. With Pa to Cm we haven't tested the coupling's effect on the formation energy against measurement, and it can differ much between functionals and between programs.", "The hull is built from a list of measured and predicted phases of these elements, in the same method. Most of those were relaxed by a learned potential and then loosely by DFT, which in a few left the potential's cell as it was.", "In our tests the cohesive energies of 22 transition metals missed by 0.4 eV per atom on average, and a compound carries its elements' errors in proportion.", "In our tests the cohesive energies of Th to Cm missed by up to 1 eV per atom.", "The states at the Fermi level are averaged over about 0.1 eV.", "A label such as In1 counts that element's sites, in the structure's order.", "Our list of phases has no other structure of this formula, so none was compared.", "Few compounds of Pa have been made, so a missing competing phase is likelier than usual.", "A partly filled 5f shell has several states in r²SCAN, and a calculation can end in one that is up to 0.1 eV per atom above the lowest, with another gap and another ranking of the magnetic orders. In our tests, r²SCAN's volumes for metals with moments on uranium, plutonium or americium ran from 6% too small to 15% too large.", "Protactinium has no stable isotope, so this crystal is radioactive.", "DFT can miss strong correlation in the 5f bands of protactinium, so the real states at the Fermi level may be quite different.", "r²SCAN can give a metal moments that are too large, or that the real one lacks, and can choose the wrong order."], "caution": "Some of these results are doubtful; see the notes after them.", "structure": {"cell": {"a": 4.661, "c": 7.434}, "sites": [["Pa", "1a", 0, 0, 0], ["Rh", "1b", 0, 0, 0.5], ["In", "1c", 0.5, 0.5, 0], ["In", "4i", 0, 0.5, 0.3022]], "relaxed_in": "r²SCAN", "before_relaxation": {"source": "a calculated one from the Open Quantum Materials Database", "space_group": "P4/mmm", "cell": {"a": 4.69, "c": 7.471}, "sites": [["Pa", "1a", 0, 0, 0], ["Rh", "1b", 0, 0, 0.5], ["In", "1c", 0.5, 0.5, 0], ["In", "4i", 0, 0.5, 0.3004]]}}, "values": {"formation_energy_eV_per_atom": -0.398, "energy_above_hull_meV_per_atom": 0, "cohesive_energy_eV_per_atom": 3.8, "band_gap_eV": 0.0, "states_at_fermi_level_per_eV_per_atom": 0.59, "unenhanced_sommerfeld_coefficient_mJ_per_K2_per_mol_of_atoms": 1.39, "density_g_per_cm3": 9.34, "volume_Å3_per_atom": 23.07, "magnetic_order": "antiferromagnetic", "kind_of_order_is_decided_in_this_method": true, "net_moment_μB_per_formula_unit": 0.0, "formation_energy_with_spin_orbit_eV_per_atom": -0.402, "band_gap_with_spin_orbit_eV": 0.0, "states_at_fermi_level_with_spin_orbit_per_eV_per_atom": 0.64, "dimensions_of_bonding": 3, "is_polar": false, "nearest_neighbours_Å": {"Rh–In": 2.76, "In–In": 2.94, "Pa–In": 3.24}, "neighbours": {"Pa": "12 In (8 at 3.24 and 4 at 3.30 Å)", "Rh": "8 In at 2.76 Å [cube]", "In1": "8 In at 3.24 Å and 4 Pa at 3.30 Å [cuboctahedron]", "In2": "2 Rh at 2.76 Å, 7 In (1 at 2.94, 2 at 3.24 and 4 at 3.30 Å) and 2 Pa at 3.24 Å"}, "shortest_distances_of_other_pairs_Å": {"Pa–Rh": 3.72}, "lowest_mixture_of_other_formulas": [{"formula": "Pa2RhIn8", "space_group": "P4/mmm", "share_of_atoms": 0.754, "formation_energy_eV_per_atom": -0.349, "structure_is_by_analogy": true}, {"formula": "RhIn3", "space_group": "P4_2/mnm", "share_of_atoms": 0.16, "formation_energy_eV_per_atom": -0.392, "structure_is_from": "the Materials Project"}, {"formula": "PaRh6In8", "space_group": "R-3", "share_of_atoms": 0.086, "formation_energy_eV_per_atom": -0.587, "structure_is_from": "Alexandria"}], "energy_above_that_mixture_meV_per_atom": -21}, "notes_on_the_results": {"notes": ["The formation energy is relative to tetragonal Pa, fcc Rh and tetragonal In.", "The relaxed crystal is itself among the listed phases, one from OQMD.", "The moments on protactinium are the spins alone, without the orbital moment, which opposes the spin and is usually as large or larger. The real moments on protactinium, and their order, may be quite different, and in many such metals they vanish."]}, "run_times": {"relaxation_and_ground_state": ["The learned potential PET-MAD, first guess at the structure, which DFT may not use (7 atoms): 13 s on 4 vCPUs (AMD EPYC).", "r²SCAN single point, 9 runs: from 8 s (7 atoms, 192 k-points, light settings) to 42 s (14 atoms, 96 k-points, spin-polarised, light settings) on 4 vCPUs (Intel Xeon), summing to 3.9 min.", "r²SCAN single point, 2 runs (14 atoms, spin-polarised): 16 s (288 k-points) and 20 s (128 k-points, light settings) on 16 vCPUs (Intel Xeon).", "r²SCAN relaxation, 3 runs (spin-polarised, 4 steps): from 10 s (7 atoms, 256 k-points) to 31 s (14 atoms, 288 k-points) on 16 vCPUs (Intel Xeon), summing to 62 s.", "r²SCAN single point with band energies (14 atoms, 288 k-points, bands at 88 k-points, spin-polarised): 52 s on 16 vCPUs (Intel Xeon).", "r²SCAN single point with density of states (14 atoms, 64 k-points, 512-point k-mesh for the density of states, spin-polarised): 19 s on 16 vCPUs (Intel Xeon).", "r²SCAN+SOC single point with density of states (14 atoms, 64 k-points, 512-point k-mesh for the density of states): 72 s on 16 vCPUs (Intel Xeon).", "Together these used 81 vCPU-minutes."]}}